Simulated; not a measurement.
{"formula": "Na2DyTmS4", "space_group": "P2/m", "property": "refractive index and optical absorption", "method": {"name": "r²SCAN by independent particles, moved to HSE06's gap, without excitons, local fields, phonons or spin–orbit coupling", "program": "our DFT code", "known_error": "We have no test with 4f electrons held in the core, and in our tests on 54 other crystals with direct gaps over 1.2 eV, it missed the refractive index measured below the gap by 3% on average."}, "notes": ["The 4f electrons of Dy and Tm are held in the core, so every transition from or to them is missing, and the real crystal can absorb light below these onsets.", "The onsets share the error of HSE06's gap. In our tests on six semiconductors with 4f electrons in the core, HSE06's gap was narrower than the measured one, mostly an edge of absorption, by 0.35 eV on average and by up to 0.6.", "The remaining notes are on the crystal's structure and ground state.", "Dy and Tm are calculated as trivalent, with their 4f electrons held in the core, so those moments and levels are left out. Their PAW files are pslibrary's, regenerated with an added f projector that was set by agreement with VASP.", "Tm's empty 4f level may really lie below the conduction band, and narrow the gap.", "The gap in r²SCAN is usually too narrow, unless a real 4f level lies inside it."], "values": {"refractive_index_at_long_wavelengths": 2.21, "electronic_permittivity": 4.9, "refractive_index_at_589_nm": 2.31, "refractive_index_at_589_nm_by_polarisation": {"perpendicular to the ab plane": 2.22, "along b": 2.36, "along a": 2.36}, "birefringence_at_long_wavelengths": 0.113, "birefringence_at_589_nm": 0.14, "abbe_number": 16, "onset_of_direct_absorption_at_1_per_μm_eV": 4.05, "onset_above_band_gap_eV": 0.83, "onset_of_direct_absorption_at_10_per_μm_eV": 4.13, "direct_absorption_at_589_nm_per_μm": 0, "efficiency_of_an_ideal_solar_cell_0.5_μm_thick_by_direct_absorption_percent": 0.1}, "structure": {"cell": {"a": 6.826, "b": 3.941, "c": 6.992, "beta": 108.99}, "sites": [["Na", "1a", 0, 0, 0], ["Na", "1e", 0.5, 0.5, 0], ["Dy", "1f", 0, 0.5, 0.5], ["Tm", "1g", 0.5, 0, 0.5], ["S", "2m", 0.2456, 0, 0.7274], ["S", "2n", 0.261, 0.5, 0.2741]], "relaxed_in": "r²SCAN", "starting_structure": "a calculated one from the Alexandria database"}, "ground_state": {"method": "r²SCAN", "program": "our DFT code", "energy_above_hull_meV_per_atom": 1, "magnetic_order_without_4f_moments": "none"}, "notes_on_the_results": {"notes": ["Every transition is moved up by 0.54 eV, which makes the least direct gap 3.23 eV, as in HSE06. That is also its band gap, to within 0.02 eV.", "The transition across r²SCAN's least direct gap, at Γ, is weak: its Kane energy 2|p|²/m is 0.01 eV, as a mean over polarisations. That is summed over the 2 transitions within about 0.03 eV of the lowest. The first transition at that point whose mean Kane energy is 1 eV or more lies 0.88 eV higher.", "Direct absorption that is under 1 per μm, but can still matter in a thick piece, begins at the least direct gap of 3.23 eV.", "The polarisations' onsets lie close together: their spread, from where one reaches 1 per μm to where all do, is 0.04 eV.", "Up to 10 eV, the mean ε₂, smoothed by 0.1 eV, has peaks of 8.8 at 4.7 eV and 9.5 at 7.4 eV."]}, "run_times": {"this_property": ["Our DFT code, HSE06 single point with band energies (8 atoms, 54 k-points, bands at 4 k-points): 1.7 min on 16 vCPUs (Intel Xeon).", "Our DFT code, r²SCAN single point with independent-particle optics (8 atoms, 96 k-points, 24-point k-mesh for the optics, 76 bands, k·p interpolation between the k-points): 83 s on 4 vCPUs (Intel Xeon).", "Our DFT code, r²SCAN single point with independent-particle optics (8 atoms, 96 k-points, 1 k-point for the optics, 26 empty bands): 22 s on 4 vCPUs (Intel Xeon).", "Together these used 34 vCPU-minutes."]}}